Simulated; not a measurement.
{"formula": "SrMgZn", "space_group": "P-62m", "property": "electric field gradients and quadrupole couplings", "method": {"name": "r²SCAN", "program": "dft", "known_error": "In our tests on 74 crystals, none a known magnet or with a U, 83 quadrupole couplings lay typically 10% from the measured ones, but small ones can be far off, and in four salts with nearly degenerate d orbitals Fe's Mössbauer splittings were mostly 1.6 to 3 times too large."}, "notes": ["The gradients are those of the magnetic state, whose order, uneven filling of the orbitals or slight distortion can give a site a gradient or an asymmetry that the structure's symmetry forbids. An NQR line leaves out the hyperfine field of that order, which would split it."], "caution": "Some of these results are doubtful; see the notes after them.", "values": {"sites": null}, "structure": {"cell": {"a": 8.107, "c": 4.393}, "sites": [["Sr", "3f", 0.4139, 0, 0], ["Mg", "3g", 0.7661, 0, 0.5], ["Zn", "1a", 0, 0, 0], ["Zn", "2d", "1/3", "2/3", 0.5]], "relaxed_in": "r²SCAN", "starting_structure": "a calculated one from the Alexandria database"}, "ground_state": {"method": "r²SCAN", "program": "dft", "energy_above_hull_meV_per_atom": 23, "magnetic_order": "ferromagnetic", "kind_of_order_is_decided_in_this_method": false}, "notes_on_the_results": {"notes": ["The gradients are for atoms at rest. Vzz is the tensor's principal value of largest size, in 10²¹ V/m², and η its asymmetry. C_Q is the size of eQVzz/h, for ⁶⁷Zn, which has spin 5/2 and Q = +122 mb (Stone, IAEA, INDC(NDS)-0833, 2021). A site's number counts its element's sites in the structure's order. None is given as a value, since a gradient at Zn didn't settle.", "The gradient at Zn1 didn't settle, since its Vzz of about −0.81 changes by 0.47 on a coarser mesh of k-points.", "At Zn2, Vzz = +3.24 along c and η = 0, so ⁶⁷Zn has C_Q = 9.55 MHz and its highest NQR line at 2.86 MHz.", "Vzz at other sites: Sr −0.76 (with η = 0.90, so of unsure sign), Mg −0.32.", "At another element's site that isn't called unsure, a coarser mesh of k-points may change the gradient by up to a quarter, or by 0.04 × 10²¹ V/m² where it is small.", "The remaining notes are on the crystal's structure and ground state.", "Another structure of this formula, one built by analogy with a form of SrMgPt, in space group P4/nmm, lies 17 meV per atom below the crystal.", "The magnetic order is undecided, since a rougher run with opposed spins, which are slight within the atomic spheres, ended near or below parallel spins and wasn't followed up. DFT often gives a metal weak moments that the real one lacks, so this one's may not be real."]}, "run_times": {"this_property": ["r²SCAN single point with electric field gradients, 2 runs (9 atoms, spin-polarised): 53 s (960 k-points) and 86 s (1,900 k-points) on 16 vCPUs (AMD EPYC)."]}}